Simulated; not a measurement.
{"film": "amorphous SiO₂ of ordinary density, built by bond switching", "gas": "Cl₂", "method": "Plane-wave PAW DFT in VASP 6.6.1, at Γ, in fixed periodic cells with one neutral molecule or atom of the gas. The learned potential PET-MAD-S 1.6, with D3, proposed the sites and paths, and chose the optimiser's steps. Any structure here was then relaxed on r²SCAN+rVV10's own forces, with a cutoff of 400 eV and VASP's standard PAW datasets for most non-metals. Those settings also gave the vibrations, and leave multiple bonds such as N₂'s about 1% too long. Energies are single points at those structures, with more accurate datasets and a cutoff of 600 eV, in r²SCAN+rVV10, rev-vdW-DF2, PBE0-D3(BJ) and r²SCAN. The last lacks long-range dispersion, and any of them may prefer another site or path than the first's. Spin is assumed to be absent. Energies have no zero-point or thermal term, unless they say so.", "cells": "The film is modelled by 5 periodic cells, with no surface, which were chosen from 12 for a low energy and a wide gap. Each was built from chosen groups, with no dangling bond, by Wooten, Winer and Weaire's bond switching on our own rough springs, at a chosen 2.2 g/cm³, so its chemistry is assumed, and a deposited film has more defects. The learned potential PET-MAD-S 1.6 then relaxed each, with or without a brief anneal, and kept whichever of 50 or more local disturbances lowered it, and r²SCAN+rVV10 relaxed it to zero stress. This case tried 5 of them, with their atoms relaxed again in VASP.", "check_against_measurements": "This case has no verdict of its own. r²SCAN+rVV10's medians, with zero-point energy, were compared with measurements by marks that were set beforehand. For He, Ne, H₂, O₂, Ar and N₂ in plain, melt-quenched amorphous SiO₂ they're 0.07 eV from silica glass's heats of solution on average, and five bind too strongly. That passes the mark of 0.1 eV, but is 64% of their mean size, so it shows little more than that they're small. SiO₂ of ordinary density that was built by bond switching does the same.", "known_errors": "These are in r²SCAN+rVV10, with percentages of the values' mean size. A case's cells scatter by 0.12 eV (33%) on average, as a standard deviation, so a median of five is itself rough. In cells of 22 films, nearly all of light elements, eight k-points, relaxing at the final settings, or single points in a second code (our DFT code) each moved the value by at most 0.006 eV (under 2%) on average, as did eight copies of the cell with one molecule, in the learned potential. A harder search from another seed found a site more than 0.05 eV lower in 1 of 30 cells, by 0.38 eV (57% of that one).", "film_alone": {"atoms_in_a_cell": {"Si": 36, "O": 72}, "density_g_per_cm3": 2.24, "median_gap_at_Γ_eV": {"r²SCAN+rVV10": 6.28, "rev-vdW-DF2": 5.5, "PBE0-D3(BJ)": 8.31, "r²SCAN": 6.41}}, "definitions": "A cell's energy of solution is that of moving one molecule or atom from the vacuum to the lowest site found in that cell, and is negative where it binds. The gas has to stay whole, with no new covalent bond, though it may bind to a metal's ion, and H₂O, NH₃, HF and H₂ to any cation. The potential relaxed it from dozens of starts in each cell, and r²SCAN+rVV10 from the lowest few of those. A real film also has rare sites that cells so small lack, which could hold the first of a gas more tightly. The gas's vibrations are harmonic, with the film held. One whose force constant is negative or under 0.05 eV/Å² is listed as soft, and is raised to that wherever it's used. The film's strain energy is that of its atoms as they stand, with the gas taken away, minus the relaxed film's. Two of the film's atoms count as bonded up to 0.33 Å beyond their covalent radii's sum, but not a metal to a metal, Si or Ge, nor two cations that only share an edge. A bond is listed as broken or made only if their distance also changes by more than 0.5 Å.", "cells_with_a_value": 5, "free_gas_in_r²SCAN+rVV10": {"bonds_Å": [1.98], "wavenumbers_per_cm": [560]}, "median_energy_of_solution_eV": {"r²SCAN+rVV10": -0.5, "rev-vdW-DF2": -0.43, "PBE0-D3(BJ)": -0.47, "r²SCAN": -0.08}, "methods_with_dispersion_agree": {"on_the_sign": true, "spread_eV": 0.07, "as_a_percent_of_r²SCAN+rVV10's": 14}, "r²SCAN+rVV10's_median_with_the_gas's_zero-point_energy_eV": -0.47, "by_cell": {"cell 1": {"energy_above_the_free_gas_eV": {"r²SCAN+rVV10": -0.49, "rev-vdW-DF2": -0.43, "PBE0-D3(BJ)": -0.47, "r²SCAN": -0.08}, "r²SCAN+rVV10": {"zero-point_energy_above_the_free_gas's_eV": 0.02, "gas's_wavenumbers_per_cm": [20, 40, 70, 100, 110, 550], "gas's_bonds_Å": [1.978], "nearest_contacts_Å": "Cl···O 3.15, Cl···O 3.19, Cl···O 3.20, Cl···O 3.21, Cl···O 3.24, Cl···O 3.24", "gas's_Bader_charge": 0.01, "from_its_centre_to_the_untouched_film's_nearest_atom_Å": 3.1, "film's_largest_move_Å": "O 0.05", "film's_strain_energy_eV": 0.02, "film's_bonds_changed": "none", "gas's_atoms_from_its_centre_Å": "Cl 0.71 0.67 -0.14; Cl -0.71 -0.67 0.14", "film's_atoms_within_4_Å_of_that_centre": "O 2.15 -1.41 1.79; O 1.09 -2.20 -2.09; O -0.05 -0.85 3.27; O -2.35 2.45 -0.42; O -2.15 -0.28 -2.70; O -1.03 2.17 -2.62; O -2.57 -0.07 2.73; Si 1.23 -1.82 3.06; O 3.25 -2.07 -0.45; O -1.43 -2.79 -2.45"}}, "cell 2": {"energy_above_the_free_gas_eV": {"r²SCAN+rVV10": -0.6, "rev-vdW-DF2": -0.54, "PBE0-D3(BJ)": -0.55, "r²SCAN": -0.19}, "r²SCAN+rVV10": {"zero-point_energy_above_the_free_gas's_eV": 0.02, "gas's_wavenumbers_per_cm": [60, 70, 80, 100, 110, 540], "gas's_bonds_Å": [1.986], "nearest_contacts_Å": "Cl···O 2.68, Cl···O 3.02, Cl···O 3.26, Cl···O 3.26, Cl···O 3.40, Cl···Si 3.44", "gas's_Bader_charge": -0.01, "from_its_centre_to_the_untouched_film's_nearest_atom_Å": 3.1, "film's_largest_move_Å": "O 0.06", "film's_strain_energy_eV": 0.01, "film's_bonds_changed": "none", "gas's_atoms_from_its_centre_Å": "Cl -0.09 -0.60 0.78; Cl 0.09 0.60 -0.78", "film's_atoms_within_4_Å_of_that_centre": "O -2.55 1.52 0.98; O 2.48 -2.09 -1.08; O -0.91 -2.85 -1.99; O -0.19 -1.94 3.10; O 0.05 -1.03 -3.60; O -3.72 0.14 -0.85; O 2.84 2.58 -0.13; O 3.52 0.35 -1.49; O -2.37 -0.82 -2.93; Si -3.48 1.64 -0.35; O 1.94 2.08 -2.66; O 3.28 1.08 1.91; Si -1.25 -1.91 -3.24"}}, "cell 3": {"energy_above_the_free_gas_eV": {"r²SCAN+rVV10": -0.26, "rev-vdW-DF2": -0.17, "PBE0-D3(BJ)": -0.19, "r²SCAN": 0.18}, "r²SCAN+rVV10": {"zero-point_energy_above_the_free_gas's_eV": 0.03, "gas's_wavenumbers_per_cm": [60, 70, 90, 120, 160, 550], "gas's_bonds_Å": [1.98], "nearest_contacts_Å": "Cl···O 3.02, Cl···O 3.06, Cl···O 3.08, Cl···O 3.11, Cl···O 3.13, Cl···O 3.14", "gas's_Bader_charge": 0.01, "from_its_centre_to_the_untouched_film's_nearest_atom_Å": 2.79, "film's_largest_move_Å": "O 0.41", "film's_strain_energy_eV": 0.13, "film's_bonds_changed": "none", "gas's_atoms_from_its_centre_Å": "Cl 0.39 -0.01 0.91; Cl -0.39 0.01 -0.91", "film's_atoms_within_4_Å_of_that_centre": "O -2.41 1.26 1.05; O 2.62 -0.75 -1.20; O 1.29 -2.79 -0.23; O 2.80 1.70 -0.13; Si 2.96 0.78 -1.46; Si 2.77 -2.17 -0.44; O -3.45 -1.08 0.25; Si -2.02 1.57 2.59; O -1.48 0.26 3.32; O 2.06 1.52 -2.62; O -1.42 -3.33 -0.69; Si 0.16 -3.63 -1.00; Si -3.72 0.50 0.45; O -0.83 2.65 2.61; O 0.04 -0.99 -3.73"}}, "cell 4": {"energy_above_the_free_gas_eV": {"r²SCAN+rVV10": -0.58, "rev-vdW-DF2": -0.57, "PBE0-D3(BJ)": -0.58, "r²SCAN": -0.24}, "r²SCAN+rVV10": {"zero-point_energy_above_the_free_gas's_eV": 0.01, "gas's_wavenumbers_per_cm": [20, 40, 40, 60, 80, 540], "gas's_bonds_Å": [1.987], "nearest_contacts_Å": "Cl···O 3.04, Cl···O 3.41, Cl···O 3.43, Cl···O 3.54, Cl···O 3.59, Cl···O 3.68", "gas's_Bader_charge": 0.0, "from_its_centre_to_the_untouched_film's_nearest_atom_Å": 3.42, "film's_largest_move_Å": "O 0.04", "film's_strain_energy_eV": 0.0, "film's_bonds_changed": "none", "gas's_atoms_from_its_centre_Å": "Cl 0.55 0.82 -0.07; Cl -0.55 -0.82 0.07", "film's_atoms_within_4_Å_of_that_centre": "O 1.19 -1.71 -2.72; O -2.57 2.48 0.06; O -2.69 1.11 -2.30"}}, "cell 5": {"energy_above_the_free_gas_eV": {"r²SCAN+rVV10": -0.5, "rev-vdW-DF2": -0.4, "PBE0-D3(BJ)": -0.46, "r²SCAN": -0.08}, "r²SCAN+rVV10": {"zero-point_energy_above_the_free_gas's_eV": 0.02, "gas's_wavenumbers_per_cm": [40, 60, 60, 100, 130, 550], "gas's_bonds_Å": [1.981], "nearest_contacts_Å": "Cl···O 3.10, Cl···O 3.12, Cl···O 3.16, Cl···O 3.24, Cl···O 3.29, Cl···O 3.35", "gas's_Bader_charge": 0.01, "from_its_centre_to_the_untouched_film's_nearest_atom_Å": 2.88, "film's_largest_move_Å": "O 0.14", "film's_strain_energy_eV": 0.03, "film's_bonds_changed": "none", "gas's_atoms_from_its_centre_Å": "Cl 0.65 -0.71 0.21; Cl -0.65 0.71 -0.21", "film's_atoms_within_4_Å_of_that_centre": "O 1.61 2.06 1.43; O -1.66 -1.59 -2.05; O -2.54 -1.92 0.39; O 0.64 -0.71 -3.19; Si -0.34 -1.98 -2.91; Si -3.00 -1.77 -1.17; O -0.73 3.13 1.95; Si 0.65 2.66 2.60; Si 3.14 1.56 1.53; O 3.74 1.00 0.16; O 0.46 -3.19 -2.21; O -0.70 -3.84 0.63; O 0.43 1.48 3.67"}}}, "run_times": ["r²SCAN+rVV10 relaxation and vibrations of the free gas, in VASP (2 atoms): 328 s on 16 vCPUs (AMD EPYC).", "single points in r²SCAN+rVV10, then rev-vdW-DF2, then r²SCAN, then PBE0-D3(BJ), in VASP, 16 runs (2 to 110 atoms): 321 to 1,860 s each on 16 vCPUs (AMD EPYC, Intel Xeon).", "r²SCAN+rVV10 relaxation of the film alone, in VASP, 11 runs (108 atoms): 242 to 3,012 s each on 16 vCPUs (AMD EPYC, Intel Xeon).", "the search for sites and paths with the learned potential PET-MAD-S 1.6, 5 runs (110 atoms): 2,263 to 6,144 s each on 16 vCPUs (AMD EPYC, Intel Xeon).", "r²SCAN+rVV10 relaxation of the gas at a site, in VASP, 16 runs (110 atoms): 137 to 467 s each on 16 vCPUs (AMD EPYC, Intel Xeon).", "r²SCAN+rVV10 search for the saddle at a top, in VASP, 6 runs (110 atoms): 381 to 620 s each on 16 vCPUs (AMD EPYC).", "r²SCAN+rVV10 relaxations from both sides of the highest top, in VASP, 5 runs (110 atoms): 833 to 1,771 s each on 16 vCPUs (AMD EPYC, Intel Xeon).", "single points in r²SCAN+rVV10, in VASP, 10 runs (108 atoms): 220 to 410 s each on 16 vCPUs (AMD EPYC, Intel Xeon).", "r²SCAN+rVV10 vibrations of the gas in the held film, in VASP, 10 runs (110 atoms): 611 to 958 s each on 16 vCPUs (AMD EPYC, Intel Xeon)."]}